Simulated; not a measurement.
{"material": "CuZn", "structure_type": "space group Pm-3m", "space_group": "Pm-3m (221)", "method": "Plane-wave PAW DFT, on a perfect, fully ordered crystal. r²SCAN, PBEsol and RPBE each relaxed it at 0 K within its space group, and searched its primitive cell for a lower electronic or magnetic state. Each keeps its own lattice. The main method is r²SCAN, whose lattice and moments any further method takes, with no such search. Spin–orbit coupling is left out unless it's named. Each film or square line is a flawless single crystal at 295 K, with the bulk's bands, and with walls that are assumed to scatter every electron diffusely. Grain boundaries, liners, surface states and confinement are left out, so the narrowest widths only show that model's limit. It's solved in the relaxation-time approximation, in which each state takes the transport time of the nearest patch of the Fermi surface in the bulk's full Boltzmann solution for scattering by phonons. A mean is over 192 evenly spread orientations, as for long grains in series.", "lab_check": "This model passed its lab check on elemental metals' films. With diffuse faces the main method differed from 16 measured rises in resistivity of thin single-crystal films, of 6 elemental metals and nearly all from one laboratory, by 39% on average (12 too low), where our limit for passing is 50%, and gave about half of the one magnet's. It differed from 12 less certain values by a factor of 1.5 on average. An earlier study of this model missed a stricter limit on more films. Lines are unchecked. No compound has a firm check.", "conventional_cell_by_method": {"r²SCAN": {"a_A": 2.9185}, "PBEsol": {"a_A": 2.9085}, "RPBE": {"a_A": 3.0014}}, "primitive_cell_in_r²SCAN": {"vectors_A": [[2.9185, 0.0, 0.0], [0.0, 2.9185, 0.0], [0.0, 0.0, 2.9185]], "fractional_sites": [["Cu", 0.0, 0.0, 0.0], ["Zn", 0.5, 0.5, 0.5]]}, "largest_difference_from_a_fuller_solution_on_the_Cartesian_axes_at_5_to_20_nm_percent": {"r²SCAN": 0.6, "PBEsol": 0.5, "RPBE": 0.4}, "widths_nm": [2, 3, 4, 5, 7, 10, 15, 20, 30, 50], "mean_resistivity_uohm_cm": {"r²SCAN": {"bulk": 3.87, "film": [18.3, 14.0, 11.8, 10.3, 8.64, 7.28, 6.16, 5.58, 4.99, 4.51], "line": [38.3, 27.0, 21.3, 17.8, 13.9, 10.8, 8.47, 7.27, 6.08, 5.14]}, "PBEsol": {"bulk": 4.16, "film": [18.6, 14.3, 12.0, 10.6, 8.9, 7.54, 6.42, 5.84, 5.26, 4.79], "line": [38.2, 27.0, 21.4, 18.0, 14.0, 11.0, 8.69, 7.51, 6.33, 5.41]}, "RPBE": {"bulk": 4.97, "film": [20.4, 15.8, 13.4, 11.8, 9.99, 8.53, 7.34, 6.73, 6.11, 5.62], "line": [40.8, 29.0, 23.1, 19.5, 15.3, 12.2, 9.7, 8.46, 7.23, 6.27]}}, "least_and_most_of_the_orientations_tried_in_r²SCAN_uohm_cm": {"film": {"5 nm": [7.85, 12.0], "10 nm": [6.21, 7.99], "20 nm": [5.17, 5.85]}, "line": {"5 nm": [14.7, 20.4], "10 nm": [9.59, 11.9], "20 nm": [6.8, 7.69]}}, "by_top_face_in_r²SCAN_uohm_cm": {"(001), with the current along [100]": {"film": {"5 nm": 10.6, "10 nm": 7.42, "20 nm": 5.67}, "line": {"5 nm": 15.7, "10 nm": 9.96, "20 nm": 7.0}}, "(001), with the current at right angles to [100]": {"film": {"5 nm": 10.6, "10 nm": 7.42, "20 nm": 5.67}, "line": {"5 nm": 15.7, "10 nm": 9.96, "20 nm": 7.0}}, "(110), with the current along [001]": {"film": {"5 nm": 7.85, "10 nm": 6.21, "20 nm": 5.17}, "line": {"5 nm": 15.4, "10 nm": 9.74, "20 nm": 6.83}}, "(110), with the current at right angles to [001]": {"film": {"5 nm": 9.2, "10 nm": 6.83, "20 nm": 5.4}, "line": {"5 nm": 20.2, "10 nm": 11.8, "20 nm": 7.61}}, "(111), with the current along [10-1]": {"film": {"5 nm": 12.0, "10 nm": 7.98, "20 nm": 5.84}, "line": {"5 nm": 20.4, "10 nm": 11.9, "20 nm": 7.69}}, "(111), with the current at right angles to [10-1]": {"film": {"5 nm": 12.0, "10 nm": 7.98, "20 nm": 5.84}, "line": {"5 nm": 17.0, "10 nm": 10.5, "20 nm": 7.14}}}, "mean_resistivity_of_a_10_nm_line": {"range_across_methods_as_percent_of_their_mean": 12.0, "over_copper's_in_the_same_functional": {"r²SCAN": 1.33, "PBEsol": 1.37, "RPBE": 1.4}}, "mean_resistivity_of_a_5_nm_line": {"range_across_methods_as_percent_of_their_mean": 8.8, "over_copper's_in_the_same_functional": {"r²SCAN": 1.23, "PBEsol": 1.25, "RPBE": 1.26}}, "run_times": ["r²SCAN relaxation of the crystal, with a search for lower electronic states, in the DFT code (2 atoms): 16 s on 32 vCPUs (AMD EPYC).", "PBEsol relaxation of the crystal, with a search for lower electronic states, in the DFT code (2 atoms): 21 s on 32 vCPUs (AMD EPYC).", "RPBE relaxation of the crystal, with a search for lower electronic states, in the DFT code (2 atoms): 24 s on 32 vCPUs (AMD EPYC).", "r²SCAN phonons and phonon-limited resistivity, in the DFT code (2 atoms): 105 s on 32 vCPUs (AMD EPYC).", "PBEsol phonons and phonon-limited resistivity, in the DFT code (2 atoms): 179 s on 32 vCPUs (Intel Xeon).", "RPBE phonons and phonon-limited resistivity, in the DFT code (2 atoms): 77 s on 32 vCPUs (AMD EPYC)."]}